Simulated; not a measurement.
{"formula": "Mg2RuH4", "space_group": "Cmcm", "property": "band gap under pressure", "method": {"name": "r²SCAN, from cells of slightly less and more volume with the shape and atoms relaxed, at 0 K", "program": "dft", "known_error": "In our tests of r²SCAN on nine mostly stiff crystals without moments, the gap's dE/d ln V was on average 1.0 eV from the measured one and its dE/dP 7 meV per GPa, though a soft crystal's error per GPa can be many times that."}, "notes": ["The remaining notes are on the crystal's structure and ground state.", "The gap in r²SCAN is typically 20 to 30% too narrow, by our tests."], "caution": "Some of these results are doubtful; see the notes after them.", "structure": {"cell": {"a": 6.973, "b": 8.359, "c": 4.79}, "sites": [["Mg", "8g", 0.2095, 0.1413, 0.25], ["Ru", "4c", 0, 0.8677, 0.25], ["H", "8f", 0, 0.2785, 0.5155], ["H", "8g", 0.2405, 0.8875, 0.25]], "relaxed_in": "r²SCAN", "starting_structure": "a measured one, of the deuterated compound, from the Crystallography Open Database"}, "values": {"gap_slope_with_pressure_meV_per_GPa": -0.5, "gap_slope_with_log_volume_eV": 0.04, "least_direct_gap_slope_with_log_volume_eV": -0.94, "hydrostatic_bulk_modulus_GPa": 69.9}, "ground_state": {"method": "r²SCAN", "program": "dft", "energy_above_hull_meV_per_atom": 0, "band_gap_eV": 1.15, "magnetic_order": "none"}, "notes_on_the_results": {"notes": ["With 2% less and more volume (steps of 0.02 in ln V), and the shape and atoms relaxed, the pressure changes by +1.46 and −1.34 GPa, which is a bulk modulus of 69.9 GPa. Each 1% of volume changes a by 0.47%, b by 0.22% and c by 0.31%.", "The r²SCAN gap changes by −1 meV when squeezed and by +1 meV when stretched, so dE/d ln V is 0.04 eV and dE/dP is −0.5 meV per GPa.", "The least direct gap changes by +19 meV when squeezed and by −19 meV when stretched, so its dE/d ln V is −0.94 eV and its dE/dP is 13.4 meV per GPa.", "A slope of under 1 eV in the volume is within the method's error, so even its sign is unsure."]}, "run_times": {"this_property": ["r²SCAN relaxation in a fixed cell, 6 runs (14 atoms, 288 k-points): from 6 s (1 step) to 12 s (5 steps) on 16 vCPUs (AMD EPYC), summing to 57 s.", "r²SCAN single point with band energies, 3 runs (14 atoms): from 14 s (72 k-points, bands at 35 k-points) to 15 s (72 k-points, bands at 58 k-points) on 4 vCPUs (AMD EPYC), summing to 44 s.", "Together these used 18 vCPU-minutes."]}}